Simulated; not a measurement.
{"formula": "Sr2Zn3Al", "space_group": "Fmmm", "property": "relaxed structure and formation energy", "method": {"name": "r²SCAN", "program": "dft", "known_error": "On alloys and other crystals with few anions or none in our tests, it missed measured formation enthalpies by 0.05 eV per atom and volumes by 1.5% on average. Its competing phases and elements may have used any of our builds. Put on one zero, their energies agreed within 0.13 meV per atom in nine of ten, but about one magnetic run in fifty ended in another state."}, "notes": ["The hull is built from a list of measured and predicted phases of these elements, in the same method. Most of those were relaxed by a learned potential and then loosely by DFT, which in a few left the potential's cell as it was.", "The states at the Fermi level are averaged over about 0.1 eV.", "A label such as Sr1 counts that element's sites, in the structure's order.", "The formation energy is relative to fcc Sr (ferromagnetic in r²SCAN, unlike the real metal; the moments lower that metal by about 8 meV per Sr atom), hcp Zn and fcc Al."], "caution": "Some of these results are doubtful; see the notes after them.", "values": {"formation_energy_eV_per_atom": -0.242, "energy_above_hull_meV_per_atom": 26, "cohesive_energy_eV_per_atom": 2.17, "band_gap_eV": 0.0, "states_at_fermi_level_per_eV_per_atom": 0.68, "unenhanced_sommerfeld_coefficient_mJ_per_K2_per_mol_of_atoms": 1.59, "density_g_per_cm3": 4.29, "volume_Å3_per_atom": 25.68, "magnetic_order": "none", "dimensions_of_bonding": 3, "is_polar": false, "nearest_neighbours_Å": {"Zn–Al": 2.58, "Sr–Zn": 3.35}, "neighbours": {"Sr1": "8 Zn (4 at 3.39 and 4 at 3.40 Å) and 4 Al at 3.41 Å", "Sr2": "10 Zn (6 at 3.35 and 4 at 3.44 Å) and 2 Al at 3.43 Å", "Zn1": "1 Al at 2.63 Å, 2 Zn at 2.64 Å and 6 Sr (2 at 3.35 and 4 at 3.39 Å)", "Zn2": "1 Al at 2.58 Å, 2 Zn at 2.59 and 2.64 Å and 6 Sr (2 at 3.35, 2 at 3.40 and 2 at 3.44 Å)", "Al": "3 Zn (2 at 2.58 and 1 at 2.63 Å) and 6 Sr (4 at 3.41 and 2 at 3.43 Å)"}, "lowest_mixture_of_other_formulas": [{"formula": "Sr2Zn2Al", "space_group": "Immm", "share_of_atoms": 0.417, "formation_energy_eV_per_atom": -0.257, "structure_is_from": "Alexandria"}, {"formula": "SrZn2", "space_group": "Imma", "share_of_atoms": 0.375, "formation_energy_eV_per_atom": -0.246, "structure_is_from": "the Materials Project"}, {"formula": "SrZn2Al2", "space_group": "I4/mmm", "share_of_atoms": 0.208, "formation_energy_eV_per_atom": -0.329, "structure_is_by_analogy": true}], "energy_above_that_mixture_meV_per_atom": 26}, "structure": {"cell": {"a": 8.691, "b": 9.057, "c": 15.658}, "sites": [["Sr", "8f", 0.25, 0.25, 0.25], ["Sr", "8g", 0.2391, 0, 0], ["Zn", "8i", 0, 0, 0.1676], ["Zn", "16m", 0, 0.2526, 0.0828], ["Al", "8i", 0, 0, 0.3355]], "relaxed_in": "r²SCAN", "before_relaxation": {"source": "a guess, made by putting other elements into a known structure and scaling its cell", "space_group": "Fmmm", "cell": {"a": 7.393, "b": 9.772, "c": 16.93}, "sites": [["Sr", "8f", 0.25, 0.25, 0.25], ["Sr", "8g", 0.247, 0, 0], ["Zn", "8i", 0, 0, 0.1656], ["Zn", "16m", 0, 0.2484, 0.0828], ["Al", "8i", 0, 0, 0.3334]]}}, "notes_on_the_results": {"notes": ["DFT reaches this structure both by itself and after a learned potential has taken the relaxation's first steps. No distortion of lower symmetry was looked for, except any that an order of spins or orbitals brings, so the crystal may be unstable against one.", "The crystal's relaxation moved far from the starting structure.", "Another structure of this formula, one from Alexandria in space group Cm, lies 18 meV per atom below the crystal. That structure has a formation energy of −0.259 eV per atom and 24.0 Å³ per atom, and is listed with 6 atoms in its primitive cell. On its own mesh of k-points, that structure's gap is zero in r²SCAN.", "No lower state came from starting with parallel spins."]}, "run_times": {"relaxation_and_ground_state": ["The learned potential PET-MAD, first guess at the structure, which DFT may not use (12 atoms): 10 s on 4 vCPUs (Intel Xeon).", "r²SCAN single point, 5 runs (12 atoms): from 21 s (128 k-points, light settings) to 38 s (128 k-points, spin-polarised, light settings) on 4 vCPUs (Intel Xeon), summing to 2.4 min.", "r²SCAN single point (12 atoms, 288 k-points): 16 s on 16 vCPUs (Intel Xeon).", "r²SCAN relaxation, 4 runs (12 atoms): from 8 s (128 k-points, 6 steps) to 20 s (288 k-points, 5 steps) on 16 vCPUs, summing to 47 s.", "r²SCAN single point with band energies (12 atoms, 147 k-points, bands at 137 k-points): 16 s on 16 vCPUs (Intel Xeon).", "Together these used 31 vCPU-minutes."]}}